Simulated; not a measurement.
{"material": "amorphous Si₇₇Mg₂₃ oxynitride with 68% N", "nominal_atomic_percent": {"Mg": 9.91, "N": 38.7, "O": 18.21, "Si": 33.18}, "how_its_cells_were_made": "The learned potential PET-MAD-S 1.6 cooled 6 melts of about 101 atoms (starting temperature 3800 to 4200 K) at 83 to 92 K/ps, with its pressure corrected to DFT's, to 45% of their starting temperature, and then to 300 K in a few ps. VASP, in r²SCAN+rVV10 without spin, then relaxed each glass's atoms and volume at 0 K. Springs kept the hot anions from pairing. So fast a quench leaves more disorder than a real glass has, and the composition may really crystallise or unmix.", "cell": "Number 6 of 6. One cell's values scatter about the glass's.", "atoms_in_the_cell": {"Mg": 10, "N": 38, "O": 19, "Si": 33}, "structure": {"method": "A learned potential's quench, last relaxed in r²SCAN+rVV10 by our DFT code.", "cubic_cell_side_angstrom": 10.442, "positions_angstrom": {"Mg": [[5.94, 7.34, 10.38], [5.84, 8.9, 6.84], [3.09, 10.31, 2.22], [8.04, 5.38, 6.13], [9.81, 4.13, 10.22], [1.52, 5.69, 5.51], [10.05, 1.48, 9.71], [9.71, 8.27, 6.05], [5.54, 0.78, 4.81], [1.31, 0.68, 4.68]], "N": [[4.13, 3.63, 2.83], [0.66, 5.4, 9.08], [5.9, 3.62, 9.13], [6.95, 8.53, 8.73], [3.24, 4.38, 9.52], [1.91, 1.0, 6.93], [7.8, 9.1, 5.92], [7.67, 6.01, 9.73], [9.6, 1.28, 2.75], [1.27, 8.58, 6.72], [2.91, 9.02, 3.77], [1.94, 3.86, 6.96], [1.87, 1.46, 2.62], [10.17, 6.07, 1.12], [4.78, 6.83, 3.33], [8.59, 3.51, 3.83], [4.56, 2.11, 0.62], [3.84, 1.52, 8.87], [2.82, 6.24, 7.38], [4.15, 7.79, 5.97], [0.67, 3.97, 2.99], [6.36, 4.98, 3.48], [5.79, 5.54, 6.94], [7.79, 0.82, 7.81], [3.7, 5.06, 5.11], [5.69, 9.28, 4.13], [1.23, 6.63, 3.61], [7.89, 4.49, 1.16], [2.84, 2.3, 4.97], [3.64, 9.76, 0.41], [5.3, 5.29, 0.73], [0.52, 10.21, 9.1], [7.62, 3.58, 6.97], [7.63, 1.11, 4.97], [6.8, 2.34, 2.56], [0.21, 9.36, 3.98], [9.52, 7.8, 9.65], [4.64, 2.89, 6.79]], "O": [[7.28, 7.1, 1.68], [8.17, 9.48, 3.0], [2.4, 5.56, 1.38], [4.7, 0.16, 6.54], [8.54, 2.79, 9.55], [0.19, 2.51, 5.27], [10.35, 9.46, 1.3], [3.93, 7.11, 10.23], [4.42, 1.2, 3.09], [9.96, 0.02, 6.46], [7.5, 7.24, 4.21], [0.36, 2.66, 0.6], [6.02, 0.22, 9.91], [10.07, 5.13, 5.4], [1.57, 7.86, 10.3], [3.35, 8.8, 8.4], [8.75, 6.86, 7.21], [8.58, 10.3, 10.19], [10.11, 2.44, 7.79]], "Si": [[8.42, 6.12, 0.9], [7.31, 8.92, 4.31], [0.5, 2.34, 2.17], [8.29, 0.24, 6.26], [0.39, 6.74, 10.04], [4.36, 8.27, 4.24], [6.48, 6.63, 3.1], [8.17, 1.84, 3.6], [7.42, 3.94, 2.7], [5.18, 2.38, 2.14], [3.69, 5.51, 0.33], [8.36, 2.5, 7.98], [10.1, 3.86, 4.42], [3.37, 3.55, 5.9], [1.02, 5.56, 2.31], [4.34, 3.03, 9.6], [4.62, 5.07, 3.61], [6.6, 4.66, 10.31], [7.33, 10.19, 9.11], [9.96, 9.37, 10.14], [4.47, 0.62, 10.17], [4.33, 6.1, 6.41], [0.94, 2.47, 6.76], [8.18, 7.3, 8.64], [0.87, 10.12, 7.46], [2.77, 7.96, 7.11], [3.78, 1.3, 7.2], [2.09, 4.95, 8.34], [3.04, 8.49, 9.98], [9.69, 9.98, 2.73], [3.09, 2.35, 3.37], [6.01, 3.9, 7.41], [1.43, 8.27, 3.75]]}}, "density": {"method": "The volume that VASP's r²SCAN+rVV10 gave after the learned potential's quench.", "known_error": "It was 4% from the measured density (root mean square) in 45 oxide glasses and dense films.", "g_per_cm3": 2.93}, "thermal_conductivity": {"method": "Calculated by the harmonic theory of Allen and Feldman, in r²SCAN+rVV10 without spin, by our plane-wave PAW DFT code. That relaxed the cell's atoms again at its volume, to 0.003 eV/Å, and found its force constants by perturbation theory, at 500 eV and Γ. They were interpolated to 4×4×4 wavevectors, with the long-ranged forces of the Born charges. A mode's diffusivity sums its couplings to the others by the heat flux, and we gave that sum's delta function a Gaussian's standard deviation of 1.6 meV, which is four spacings of the lower half of the modes. The modes have Bose–Einstein statistics, and the structure is frozen at every temperature. Anharmonicity, the long free paths of sound waves, any electrons' heat and a film's interfaces are left out.", "known_error": "It usually reads low, and it failed its check on films. For about 55 bulk oxide glasses at room temperature, it gave a median 0.8 of the measured value, and 0.65 to 1.1 for eight in ten. About a quarter of those were measured as diffusivities, which we multiplied by our own heat capacities. For 19 oxide and nitride films the median was 0.8 too, but that range was 0.5 to 1.6, and it predicted the changes between one laboratory's films no better than assuming none. In–Zn and In–Ga–Zn oxides read 0.45 to 0.75, and no oxide of Hf or Zr could be checked. Other temperatures are nearly unchecked, and the cold values can be much lower still, as Si₃N₄'s was at 100 K.", "cautions": ["Some of these results are doubtful; see the notes after them."], "at_300_k_w_per_m_k": 1.28, "along_x_y_and_z_at_300_k_w_per_m_k": [1.32, 1.32, 1.19], "by_temperature_w_per_m_k": {"100 K": 0.505, "150 K": 0.79, "200 K": 1.0, "250 K": 1.16, "300 K": 1.28, "400 K": 1.43, "500 K": 1.53, "600 K": 1.59}, "notes_on_the_results": {"cautions": ["In this cell, halving or doubling the Gaussian changes the value at 100 K by 11%."]}}, "dielectric_response": {"method": "Perturbation theory in r²SCAN+rVV10 by our DFT code, on a shifted 2×2×2 mesh, with the ions' part from the harmonic modes at Γ. One soft mode can dominate that part in a cell.", "known_error": "These weren't themselves checked against measurements. In 356 oxide cells both constants were a median 2% above those of a method in VASP, whose static constant erred by about 25% against measured oxides. That one was 1.6 to 1.8 times too high for five of nine films with much La or Zr, and only 0.4 to 0.6 of the four highest measured constants, those of Nb₂O₅, SrTa₂O₆, LaLuO₃ and a bismuth borate.", "electronic_dielectric_constant": 3.54, "static_dielectric_constant": 8.61, "mean_born_charges_e": {"Mg": 2.13, "N": -2.34, "O": -2.0, "Si": 3.2}}, "run_times": ["r²SCAN+rVV10 relaxation, perturbation theory with a field and Allen–Feldman sums in our DFT code (100 atoms): 386 s on 16 vCPUs (AMD EPYC)."]}